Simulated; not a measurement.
{"formula": "Ti8In4BN3", "space_group": "P-3m1", "property": "relaxed structure and formation energy", "method": {"name": "r²SCAN", "program": "dft", "known_error": "On alloys and other crystals with few anions or none in our tests, it missed measured formation enthalpies by 0.05 eV per atom and volumes by 1.5% on average. Its competing phases and elements may have used any of our builds. Put on one zero, their energies agreed within 0.13 meV per atom in nine of ten, but about one magnetic run in fifty ended in another state."}, "notes": ["A learned potential took the relaxation's first steps, and DFT finished it. No distortion of lower symmetry was looked for, except any that an order of spins or orbitals brings, so the crystal may be unstable against one.", "The hull is built from a list of measured and predicted phases of these elements, in the same method. Most of those were relaxed by a learned potential and then loosely by DFT, which in a few left the potential's cell as it was.", "In our tests the cohesive energies of 22 transition metals missed by 0.4 eV per atom on average, and a compound carries its elements' errors in proportion.", "The states at the Fermi level are averaged over about 0.1 eV.", "A label such as Ti1 counts that element's sites, in the structure's order.", "Our list of phases has no other structure of this formula, so none was compared."], "values": {"formation_energy_eV_per_atom": -1.018, "energy_above_hull_meV_per_atom": 37, "cohesive_energy_eV_per_atom": 5.24, "band_gap_eV": 0.0, "states_at_fermi_level_per_eV_per_atom": 0.58, "unenhanced_sommerfeld_coefficient_mJ_per_K2_per_mol_of_atoms": 1.37, "density_g_per_cm3": 6.27, "volume_Å3_per_atom": 14.8, "magnetic_order": "none", "dimensions_of_bonding": 3, "is_polar": false, "nearest_neighbours_Å": {"Ti–N": 2.1, "Ti–B": 2.16, "Ti–In": 2.98}, "neighbours": {"Ti1": "3 B at 2.16 Å, 9 Ti (3 at 2.99 and 6 at 3.13 Å) and 3 In at 3.03 Å", "Ti2, Ti3 and Ti4": "3 N at 2.10 Å, 9 Ti at 2.80 to 3.13 Å and 3 In at 2.98 to 3.00 Å", "In1": "6 Ti (3 at 2.98 and 3 at 2.99 Å) and 6 In at 3.13 Å [anticuboctahedron]", "In2": "6 Ti (3 at 3.00 and 3 at 3.03 Å) and 6 In at 3.13 Å [anticuboctahedron]", "B": "6 Ti at 2.16 Å [BTi₆ octahedron]", "N1 and N2": "6 Ti at 2.10 Å [NTi₆ octahedron, angles 84 to 96°]"}, "lowest_mixture_of_other_formulas": [{"formula": "Ti2InN", "space_group": "P6_3/mmc", "share_of_atoms": 0.708, "formation_energy_eV_per_atom": -1.21, "structure_is_from": "the Materials Project"}, {"formula": "Ti2InB2", "space_group": "P-6m2", "share_of_atoms": 0.156, "formation_energy_eV_per_atom": -0.798, "structure_is_from": "our own calculations"}, {"formula": "Ti6In2N", "space_group": "P-3m1", "share_of_atoms": 0.094, "formation_energy_eV_per_atom": -0.662, "structure_is_by_analogy": true}, {"formula": "TiIn", "space_group": "P4/mmm", "share_of_atoms": 0.042, "formation_energy_eV_per_atom": -0.263, "structure_is_from": "the Materials Project"}], "energy_above_that_mixture_meV_per_atom": 37}, "structure": {"cell": {"a": 3.125, "c": 28.003}, "sites": [["Ti", "2d", "1/3", "2/3", 0.0426], ["Ti", "2d", "1/3", "2/3", 0.2153], ["Ti", "2d", "1/3", "2/3", 0.5383], ["Ti", "2d", "1/3", "2/3", 0.708], ["In", "2d", "1/3", "2/3", 0.3768], ["In", "2d", "1/3", "2/3", 0.8704], ["B", "1a", 0, 0, 0], ["N", "1b", 0, 0, 0.5], ["N", "2c", 0, 0, 0.2534]], "relaxed_in": "r²SCAN", "before_relaxation": {"source": "a calculated one, made by putting other elements into a structure from the Materials Project or the Crystallography Open Database and relaxing it with the learned potential PET-OMat", "space_group": "P-3m1", "cell": {"a": 3.138, "c": 28.214}, "sites": [["Ti", "2d", "1/3", "2/3", 0.0427], ["Ti", "2d", "1/3", "2/3", 0.2154], ["Ti", "2d", "1/3", "2/3", 0.5383], ["Ti", "2d", "1/3", "2/3", 0.7081], ["In", "2d", "1/3", "2/3", 0.3768], ["In", "2d", "1/3", "2/3", 0.8702], ["B", "1a", 0, 0, 0], ["N", "1b", 0, 0, 0.5], ["N", "2c", 0, 0, 0.2535]]}}, "notes_on_the_results": {"notes": ["Through their 3 N, Ti2 to Ti4 each share edges with 3 Ti, and corners with 9 Ti (Ti–N–Ti 96 to 180°). That count leaves out In and B.", "The formation energy is relative to ω-Ti (lower in r²SCAN than its usual form), tetragonal In, α-rhombohedral B and N₂ molecules.", "No lower state came from starting with parallel or opposed spins."]}, "run_times": {"relaxation_and_ground_state": ["r²SCAN single point, 14 runs (16 atoms): from 9 s (144 k-points, light settings) to 54 s (144 k-points, spin-polarised, light settings) on 4 vCPUs, summing to 6.2 min.", "r²SCAN single point, 2 runs: 7 s (16 atoms, 512 k-points) and 28 s (32 atoms, 144 k-points, spin-polarised, light settings) on 16 vCPUs (AMD EPYC).", "r²SCAN relaxation (16 atoms, 225 k-points, 6 steps): 10 s on 16 vCPUs (AMD EPYC).", "r²SCAN single point with band energies (16 atoms, 225 k-points, bands at 102 k-points): 10 s on 16 vCPUs (AMD EPYC).", "Together these used 39 vCPU-minutes."]}}